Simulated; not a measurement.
{"material": "amorphous Si₈₃Ca₁₇ oxynitride with 61% N", "family": "silicate glasses and oxynitrides", "design": {"base": "Si", "second": "Ca", "second_percent": 17, "third": null, "third_percent": 0, "fourth": null, "fourth_percent": 0, "nitrogen": 61}, "nominal_atomic_percent": {"Ca": 7.08, "N": 35.61, "O": 22.77, "Si": 34.55}, "method": "One cell of this glass, which learned potentials quenched from the melt and DFT then relaxed. One cell's values scatter about the glass's. Springs kept the hot anions from pairing. So fast a quench leaves more disorder than a real glass has, and the composition may really crystallise or unmix. VASP then calculated the cells in r²SCAN+rVV10 at one k-point, without spin. A cell counts as relaxed if no force is over 0.15 eV/Å. A learned potential proposes how the ions follow a strain or a field, and directions in which it slides are pinned. That can leave one cell's modulus a fifth too high. The moduli are Voigt's averages, an upper bound. Neighbours are counted within 1.32 times the cation's usual distance to its three nearest anions, and their means are over the cations. The mean bond length averages each kind of bond's median. The formation energy is from the elements' crystals and molecules, whose runs had their own cutoff and k-meshes, with no correction. The electrons' responses are plain r²SCAN's. The spectrum is of independent electrons on a finer mesh, with the empty bands raised by HSE06's shift. Tauc's line is fitted where α is 30,000 to 200,000 per cm, and no gap is given where it ends well below the cells' lowest transitions. The index is at 633 nm, from ε∞ in a finite field, with that spectrum's dispersion.", "check_against_measurements": {"summary": "Against measurements on dense films and bulk glasses of oxides and oxynitrides, this method's mean error, and its root-mean-square error in a change, were: density 1% low and 5% (45 cases); Young's modulus 18% low and 21% (29 cases); index 1% high and 3% (34 cases); dielectric constant κ 3% low and 37% (76 cases); Tauc gap 13% low and 23% (31 cases, and 1 with no value). Over amorphous materials of all sorts, they were 1% high and 2% for 50 bond lengths, and 1% high and 13% for 53 coordination numbers. No formation energy or thermal conductivity was compared.", "properties": {"density": {"bar": "met", "least_change_taken_as_resolved": "12%"}, "Young's modulus": {"bar": "missed, with an error in a change of 21% (23% among films), against a bar of 11% and 64% for predicting no change", "least_change_taken_as_resolved": "26%"}, "refractive index": {"bar": "missed, with an error in a change of 4.1% among films, against a bar of 3.5% and 19% for predicting no change", "least_change_taken_as_resolved": "7%"}, "dielectric constant κ": {"bar": "missed, with an error in a change of 37% (45% among films), against a bar of 15% and 90% for predicting no change", "least_change_taken_as_resolved": "45%"}, "Tauc gap": {"bar": "missed, with an error in a change of 23%, against a bar of 9% and 39% for predicting no change", "least_change_taken_as_resolved": "26%"}, "mean bond length": {"bar": "missed, with an error in a change of 2.7% among films, against a bar of 2% and 22% for predicting no change", "least_change_taken_as_resolved": "4%"}, "mean coordination number": {"bar": "missed, with an error in a change of 13% (15% among films), against a bar of 10% and 69% for predicting no change", "least_change_taken_as_resolved": "17%"}}}, "atoms_in_the_cell": {"Ca": 7, "N": 36, "O": 23, "Si": 35}, "density_g_per_cm3": 2.866, "youngs_modulus_gpa": 143.68, "mean_coordination": 4.333, "mean_bond_length_angstrom": 1.887, "formation_energy_ev_per_atom": -1.785, "static_dielectric_constant": 8.872, "refractive_index": 1.861, "tauc_gap_ev": 4.572, "bulk_modulus_gpa": 97.448, "shear_modulus_gpa": 57.276, "electronic_dielectric_constant": 3.374, "hse06_gap_between_levels_at_gamma_ev": 4.099, "failures": [], "structure_from_the_learned_potential": {"cubic_cell_side_angstrom": 10.756, "positions_angstrom": {"Ca": [[2.705, 1.086, 7.219], [5.245, 1.125, 1.592], [9.119, 3.471, 1.038], [9.583, 3.322, 4.7], [1.041, 0.336, 10.455], [7.408, 0.521, 4.808], [8.386, 0.124, 9.624]], "N": [[5.177, 4.551, 2.48], [0.334, 2.133, 1.456], [6.784, 10.085, 0.552], [0.945, 7.482, 2.26], [9.147, 2.776, 6.977], [3.387, 9.582, 6.816], [6.893, 2.7, 0.891], [2.757, 9.669, 1.069], [1.203, 2.774, 7.82], [2.539, 4.973, 6.534], [7.606, 9.294, 3.17], [2.142, 7.205, 10.615], [2.745, 7.257, 7.972], [2.461, 9.761, 9.078], [9.434, 6.921, 9.558], [2.819, 2.786, 2.983], [2.969, 5.501, 3.856], [2.459, 4.755, 1.295], [0.775, 10.407, 2.651], [6.883, 4.387, 8.097], [3.978, 7.229, 5.555], [9.448, 3.88, 9.298], [1.571, 0.84, 5.08], [2.757, 4.749, 9.212], [2.963, 2.402, 0.239], [1.166, 6.71, 4.978], [4.96, 5.702, 7.694], [9.713, 1.031, 3.911], [4.974, 4.554, 10.489], [5.767, 8.925, 7.203], [10.443, 9.078, 4.558], [7.851, 4.543, 3.44], [7.414, 6.654, 6.486], [4.643, 8.76, 9.904], [9.237, 7.06, 3.796], [5.842, 4.39, 5.321]], "O": [[2.729, 8.613, 3.64], [0.241, 5.354, 0.229], [5.783, 1.876, 3.907], [5.35, 8.301, 1.838], [5.955, 1.759, 6.416], [6.241, 6.768, 3.713], [9.102, 0.288, 1.364], [4.965, 0.42, 8.516], [7.949, 9.117, 5.648], [6.891, 7.415, 10.579], [7.227, 1.914, 8.709], [0.68, 5.603, 8.433], [10.193, 1.275, 9.128], [3.644, 2.505, 5.461], [4.684, 2.937, 8.37], [8.943, 8.439, 1.075], [8.425, 8.86, 8.091], [0.414, 8.469, 7.657], [1.162, 3.574, 4.855], [10.361, 4.832, 2.851], [10.219, 9.532, 9.841], [8.525, 5.896, 1.239], [5.318, 9.221, 4.455]], "Si": [[2.983, 8.817, 10.449], [8.448, 7.17, 0.215], [6.408, 5.398, 6.749], [9.906, 8.439, 8.75], [4.63, 8.772, 5.898], [1.81, 4.264, 7.874], [3.618, 6.262, 6.905], [10.181, 5.398, 9.542], [5.749, 1.753, 8.044], [5.29, 2.717, 5.186], [8.971, 5.642, 2.884], [5.904, 8.653, 0.296], [2.141, 6.333, 9.205], [10.354, 0.859, 2.309], [5.307, 4.456, 8.788], [0.313, 10.719, 4.326], [1.815, 9.106, 2.293], [8.096, 9.742, 1.56], [1.348, 6.248, 1.109], [8.785, 8.621, 4.326], [2.779, 7.153, 4.346], [10.354, 2.55, 8.19], [7.361, 8.221, 6.949], [1.887, 2.748, 1.515], [0.135, 7.494, 3.863], [2.051, 8.794, 7.744], [2.248, 2.27, 4.544], [3.48, 4.425, 2.71], [1.766, 5.081, 5.02], [8.144, 3.329, 8.214], [6.315, 5.086, 3.768], [4.537, 9.569, 8.338], [5.918, 3.959, 1.033], [6.09, 8.325, 3.287], [3.305, 4.01, 10.626]]}}, "structure_relaxed_by_dft": {"cubic_cell_side_angstrom": 10.736, "positions_angstrom": {"Ca": [[2.721, 1.094, 7.209], [5.211, 1.12, 1.594], [9.091, 3.438, 1.027], [9.575, 3.311, 4.682], [1.061, 0.348, 10.411], [7.393, 0.542, 4.791], [8.379, 0.121, 9.62]], "N": [[5.178, 4.522, 2.482], [0.333, 2.126, 1.428], [6.76, 10.067, 0.553], [0.939, 7.478, 2.26], [9.134, 2.746, 6.959], [3.348, 9.569, 6.759], [6.891, 2.67, 0.883], [2.737, 9.663, 1.057], [1.211, 2.75, 7.827], [2.54, 4.947, 6.522], [7.585, 9.273, 3.168], [2.12, 7.197, 10.591], [2.717, 7.243, 7.942], [2.502, 9.735, 9.034], [9.416, 6.907, 9.528], [2.796, 2.778, 2.99], [2.966, 5.483, 3.856], [2.467, 4.756, 1.294], [0.789, 10.404, 2.67], [6.885, 4.382, 8.075], [3.982, 7.214, 5.541], [9.432, 3.86, 9.275], [1.561, 0.837, 5.108], [2.763, 4.745, 9.196], [2.99, 2.402, 0.255], [1.162, 6.691, 4.97], [4.957, 5.697, 7.675], [9.7, 1.032, 3.901], [4.991, 4.557, 10.474], [5.725, 8.925, 7.197], [10.413, 9.061, 4.563], [7.853, 4.524, 3.412], [7.397, 6.674, 6.475], [4.631, 8.728, 9.888], [9.213, 7.05, 3.783], [5.846, 4.385, 5.312]], "O": [[2.726, 8.599, 3.632], [0.249, 5.335, 0.219], [5.757, 1.868, 3.897], [5.327, 8.265, 1.831], [5.944, 1.763, 6.408], [6.239, 6.749, 3.707], [9.09, 0.286, 1.356], [4.921, 0.429, 8.497], [7.924, 9.132, 5.651], [6.876, 7.397, 10.548], [7.211, 1.898, 8.699], [0.675, 5.577, 8.409], [10.175, 1.263, 9.123], [3.636, 2.505, 5.462], [4.676, 2.946, 8.358], [8.92, 8.426, 1.068], [8.395, 8.871, 8.099], [0.397, 8.484, 7.619], [1.143, 3.563, 4.858], [10.381, 4.852, 2.841], [10.231, 9.507, 9.83], [8.52, 5.872, 1.216], [5.301, 9.205, 4.442]], "Si": [[2.979, 8.788, 10.432], [8.433, 7.156, 0.202], [6.403, 5.402, 6.736], [9.886, 8.429, 8.73], [4.607, 8.766, 5.882], [1.824, 4.24, 7.865], [3.61, 6.25, 6.89], [10.155, 5.379, 9.519], [5.729, 1.749, 8.037], [5.279, 2.72, 5.181], [8.967, 5.632, 2.867], [5.884, 8.632, 0.291], [2.128, 6.322, 9.184], [10.342, 0.859, 2.303], [5.309, 4.463, 8.775], [0.309, 10.7, 4.34], [1.811, 9.096, 2.289], [8.071, 9.728, 1.56], [1.343, 6.233, 1.116], [8.758, 8.604, 4.335], [2.781, 7.137, 4.341], [10.339, 2.532, 8.176], [7.322, 8.239, 6.955], [1.887, 2.735, 1.513], [0.133, 7.479, 3.867], [2.038, 8.779, 7.697], [2.235, 2.26, 4.548], [3.477, 4.412, 2.711], [1.761, 5.069, 5.017], [8.127, 3.307, 8.195], [6.315, 5.067, 3.759], [4.462, 9.553, 8.336], [5.933, 3.95, 1.033], [6.075, 8.307, 3.278], [3.322, 4.013, 10.61]]}}, "run_times": ["melt and quench on the learned potential PET-MAD-S 1.6 (with VASP's single points, to correct its pressure), 6 runs (96 to 101 atoms): 5,778 to 6,545 s each on 4 vCPUs (AMD EPYC).", "r²SCAN+rVV10 relaxation in VASP, 6 runs (96 to 101 atoms): 216 to 523 s each on 16 vCPUs (AMD EPYC, Intel Xeon).", "r²SCAN response to a field in VASP, 4 runs (101 atoms): 844 to 1,541 s each on 16 vCPUs (AMD EPYC, Intel Xeon).", "r²SCAN+rVV10 force constants in VASP, 4 runs (101 atoms): 485 to 523 s each on 16 vCPUs (AMD EPYC).", "r²SCAN+rVV10 elastic constants in VASP, 6 runs (96 to 101 atoms): 694 to 1,055 s each on 16 vCPUs (AMD EPYC, Intel Xeon).", "HSE06 levels in VASP, 4 runs (101 atoms): 98 to 147 s each on 16 vCPUs (AMD EPYC, Intel Xeon).", "r²SCAN optical spectrum in VASP, 4 runs (101 atoms): 496 to 603 s each on 16 vCPUs (AMD EPYC)."]}